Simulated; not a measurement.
{"series": "Core levels after a step on amorphous SiO₂ with 4.1 OH per nm²: first MCl₃ binds at O–H and loses Cl as HCl; and in this step the grafted group loses Cl as HCl to another O–H", "what_changes": "the central atom M", "about": "These values are gathered from the members' own records, and the series may have further members that aren't given here. A pair of members is compared in the methods that have both. The methods disagree on it if two put it in opposite orders, each by more than any stated margin, and it's otherwise too close to tell if one is within that margin. Signs are counted likewise. A percentage is null where the mean size is within the margin. Agreement between methods doesn't show that they're right.", "quantities": [{"quantity": "Cl 2p3/2 binding energy from the clean face's vacuum level, in eV", "methods_and_checks": ["Plane-wave PAW DFT in VASP 6.6.1, as the difference of total energies with and without a core hole, corrected on a surface for the hole's periodic images. Each functional takes the same structure, which r²SCAN+rVV10 in our DFT code relaxed, mostly from a learned potential's proposal. Each element's binding energies are tied to one measured line, so the functionals' agreement on their size shows little, and it's their changes between members that test them. The runs have a frozen core, and on our test molecules r²SCAN's 2p shifts of Al, Si, P and S were on average 6 to 7% larger than all-electron PySCF's, by up to 0.6 eV, and some metals' were off by as large a share or more. A small shift whose initial- and final-state parts nearly cancel can be off by a larger one. A member with unlike atoms of an element gives the sort that its note names. Unless the quantity names an element, that atom can be of another element from one member to the next, as the one that binds comes first. Outside metals each face has its own zero, its vacuum level, so a change of binding energy between faces includes that of their potentials, and spectra wouldn't show it as it stands. Members can differ in their site and coverage, and their own records have the known errors."], "members": [{"member": "B", "note": "2p3/2 of Cl in BCl, bonded to B; its sort is unchecked against measurements", "r²SCAN": 205.8, "HSE06": 205.82, "PBEsol": 205.76}, {"member": "P", "note": "2p3/2 of Cl in ClP, bonded to P; its sort is unchecked against measurements", "r²SCAN": 205.38, "HSE06": 205.38, "PBEsol": 205.33}, {"member": "Sb", "note": "2p3/2 of Cl in ClSb, bonded to Sb; its own record has a doubt; its sort is unchecked against measurements. Its energy was slow to settle, probably as electrons drifted into a level that the hole pulls down, so every functional's value may include some or all of that transfer.", "r²SCAN": 204.97, "HSE06": 204.97, "PBEsol": 204.98}], "agreement": {"margin": 0.1, "all methods": {"on_each_member's_sign": {"agree": 3, "disagree": 0}, "on_each_pair's_order": {"agree": 3, "disagree": 0}}, "HSE06 against r²SCAN": {"on_each_member's_sign": {"agree": 3, "disagree": 0}, "on_each_pair's_order": {"agree": 3, "disagree": 0}, "mean_difference": 0.00667, "mean_absolute_difference_as_percent_of_the_mean_size": 0.0, "mean_absolute_difference_in_changes_between_members_as_percent_of_their_mean_size": 2.4}, "PBEsol against r²SCAN": {"on_each_member's_sign": {"agree": 3, "disagree": 0}, "on_each_pair's_order": {"agree": 3, "disagree": 0}, "mean_difference": -0.0267, "mean_absolute_difference_as_percent_of_the_mean_size": 0.0, "mean_absolute_difference_in_changes_between_members_as_percent_of_their_mean_size": 7.2}}}, {"quantity": "shift from the substrate's own line, of a surface atom that the species has changed, in eV", "methods_and_checks": ["Plane-wave PAW DFT in VASP 6.6.1, as the difference of total energies with and without a core hole, corrected on a surface for the hole's periodic images. Each functional takes the same structure, which r²SCAN+rVV10 in our DFT code relaxed, mostly from a learned potential's proposal. Each element's binding energies are tied to one measured line, so the functionals' agreement on their size shows little, and it's their changes between members that test them. The runs have a frozen core, and on our test molecules r²SCAN's 2p shifts of Al, Si, P and S were on average 6 to 7% larger than all-electron PySCF's, by up to 0.6 eV, and some metals' were off by as large a share or more. A small shift whose initial- and final-state parts nearly cancel can be off by a larger one. A member with unlike atoms of an element gives the sort that its note names. Unless the quantity names an element, that atom can be of another element from one member to the next, as the one that binds comes first. Outside metals each face has its own zero, its vacuum level, so a change of binding energy between faces includes that of their potentials, and spectra wouldn't show it as it stands. Members can differ in their site and coverage, and their own records have the known errors."], "members": [{"member": "B", "note": "1s of surface O bonded to Si, and to B of the species; its sort is unchecked against measurements", "r²SCAN": 0.23, "HSE06": 0.25, "PBEsol": 0.26}, {"member": "P", "note": "1s of surface O bonded to Si, and to P of the species; its sort is unchecked against measurements", "r²SCAN": 0.44, "HSE06": 0.46, "PBEsol": 0.45}, {"member": "Sb", "note": "1s of surface O bonded to Si, and to Sb of the species; its own record has a doubt; its sort is unchecked against measurements. Its energy was slow to settle, probably as electrons drifted into a level that the hole pulls down, so every functional's value may include some or all of that transfer.", "HSE06": -0.77, "PBEsol": -0.69}]}]}